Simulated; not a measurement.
{"formula": "YFeGe2O7", "space_group": "C2/m", "property": "effective masses", "method": {"name": "r²SCAN+U without spin–orbit coupling or phonons, as the bare bands' conductivity masses, averaged over each edge's carriers at 300 K", "program": "The DFT code and BoltzTraP2 26.3.1"}, "notes": ["A carrier's mass is the harmonic mean over directions.", "The distance to the next band is the least at one k-point, among the states within 0.1 eV of the edge.", "The moments are held in their order, which a real crystal may have lost at 300 K. Another order, even of nearly the same energy, can halve or double a heavy mass.", "Values are capped at 50 mₑ. A heavier mass is only rough, and the interpolation's noise can make it far too light.", "These masses can depend strongly on the U, and with the same U two codes differed by a quarter in one of our tests. Real carriers in such a crystal may hop as small polarons, which are left out.", "The remaining notes are on the crystal's structure and ground state.", "In our tests on oxides, the gap in r²SCAN with a U missed measured ones by 0.5 eV on average, and was about as often too wide as too narrow.", "r²SCAN+U can choose the wrong magnetic order, or give one to a crystal that really has none."], "caution": "Some of these results are doubtful; see the notes after them.", "values": {"electron_mass_mₑ": "over 50", "electron_masses_by_direction_mₑ": {"at 12° from a": "over 50", "at 12° from the normal to the ab plane": "over 50", "along b": "over 50"}, "electron_density_of_states_mass_mₑ": 28, "effective_density_of_conduction_states_at_300_K_per_cm3": 3.7e+21, "distance_to_the_next_conduction_band_of_its_spin_eV": 0.0, "hole_mass_mₑ": 12, "hole_masses_by_direction_mₑ": {"along b": 6.3, "along a": 14, "normal to the ab plane": 36}, "hole_density_of_states_mass_mₑ": 9.9, "effective_density_of_valence_states_at_300_K_per_cm3": 7.8e+20, "distance_to_the_next_valence_band_of_its_spin_eV": 0.0}, "structure": {"cell": {"a": 10.761, "b": 8.515, "c": 6.712, "beta": 117.64}, "sites": [["Y", "4g", 0, 0.2112, 0], ["Fe", "4h", 0, 0.3029, 0.5], ["Ge", "4i", 0.2211, 0, 0.516], ["Ge", "4i", 0.3006, 0, 0.0707], ["O", "4i", 0.1303, 0, 0.0297], ["O", "4i", 0.3167, 0, 0.8142], ["O", "4i", 0.3682, 0, 0.4648], ["O", "8j", 0.1122, 0.3217, 0.8297], ["O", "8j", 0.1125, 0.1649, 0.4036]], "relaxed_in": "r²SCAN+U (U = 2.5 eV on Fe)", "starting_structure": "a measured one from the Crystallography Open Database"}, "ground_state": {"method": "r²SCAN+U", "program": "dft", "energy_above_hull_meV_per_atom": 24, "magnetic_order": "antiferromagnetic"}, "notes_on_the_results": {"notes": ["Electrons: 70 mₑ at 12° from a, 250 at 12° from the normal to the ab plane and 320 along b, with a harmonic mean of 140. Their density-of-states mass, with all bands and valleys, is 28.1 mₑ. At the edge's own wavevector, the next band of its spin lies 0.02 eV higher. Among the states within 0.1 eV of the edge, that vertical distance falls to zero.", "The magnetic cell is twice as large as the crystal's primitive cell. That folds the bands, so the next band can be the same one, brought from another wavevector.", "The remaining notes are on the crystal's structure and ground state.", "The crystal's relaxation began in space group P2_1/m with 44 atoms in the primitive cell, and ended within 0.03 Å of the higher symmetry of space group C2/m."], "on_the_method": {"known_error": "We have no test on magnets or on bands as narrow as its electrons' and holes', whose masses depend strongly on the functional and the U, and whose real carriers often hop as small polarons."}}, "run_times": {"this_property": ["r²SCAN+U single point with band energies, 7 runs (44 atoms, 75 k-points, spin-polarised): from 48 s (bands at 25 k-points) to 2.5 min (bands at 160 k-points) on 16 vCPUs (AMD EPYC), summing to 13 min.", "BoltzTraP2, band interpolation and Boltzmann transport (44 atoms, 28 bands, 192 irreducible k-points): 7 s on 4 vCPUs (Intel Xeon).", "Together these used 3.5 vCPU-hours."]}}